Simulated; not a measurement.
{"formula": "TiPd", "space_group": "Pmma", "property": "orbital make-up of the electronic states", "method": {"name": "r²SCAN, with Löwdin's projections of the states", "program": "our DFT code", "known_error": "In our tests on 61 crystals, our DFT code and VASP agreed within 0.05 eV on a centre and 1 point on a share nine times in ten, but another choice of orbitals often changes a share by 10 to 60% of itself, and typically moves a centre by 0.1 eV, or by 0.3 for an early metal's d and 0.7 for a metal's p."}, "notes": ["Our DFT code projects the states on free atoms' orbitals, made orthogonal by Löwdin's method, and our own script averages over energy, so counts and shares are approximate.", "A shell's centre is the mean energy of the middle 80% of its filled states, over all its element's atoms, and its marks are the means around their 10% and 90% points. Its count includes its share of the bonds, so a formally empty shell has one too.", "Energies are from the Fermi level, and states are counted down to −12 eV, or −17 for Ti 3d. A shell may have gaps between its marks, so its centre is a mean and needn't be a level. Weight in a distant band can pull a mark far out, and the centre too.", "Densities of states are of both spins, and are converged to about 5%, except beside narrow peaks and in dips. Those at the Fermi level are averaged over about 0.1 eV, so beside a steep edge they take in its tail.", "The rest of the states lies in shells that aren't named, such as most elements' outer s, or in no orbital, as between the atoms. Most metals' empty p shells aren't projected on, so their neighbours' counts and shares take in part of that weight.", "The remaining notes are on the crystal's structure and ground state.", "A real form can lie above another if it is made at high pressure or temperature. DFT can also misrank two forms, as r²SCAN puts rutile above anatase, and hcp Co above bcc.", "r²SCAN can give a metal moments that are too large, or that the real one lacks, and can choose the wrong order."], "caution": "The crystal's structure or ground state is in some doubt; see the notes after the results.", "structure": {"cell": {"a": 4.508, "b": 2.837, "c": 4.856}, "sites": [["Ti", "2e", 0.25, 0, 0.1934], ["Pd", "2f", 0.25, 0.5, 0.6822]], "relaxed_in": "r²SCAN", "starting_structure": "a calculated one from the Materials Project"}, "values": {"filled_shells": {"Ti 3d": {"electrons_per_atom": 2.8, "centre_eV": -1.77, "lower_mark_eV": -4.7, "upper_mark_eV": -0.2}, "Pd 4d": {"electrons_per_atom": 9.2, "centre_eV": -3.81, "lower_mark_eV": -5.1, "upper_mark_eV": -2.3}}, "states_at_the_fermi_level_per_eV_per_atom": 0.92, "mean_states_per_eV_per_atom_in_ranges_from_the_fermi_level": {"−1.5 to 0 eV": 0.8, "−0.3 to 0 eV": 0.99, "0 to 0.3 eV": 0.93, "0 to 1.5 eV": 1.03}, "shares_at_the_fermi_level_percent": {"Ti 3d": 73, "Pd 4d": 11, "the rest": 16}, "states_at_the_fermi_level_per_eV_per_atom_of_its_element": {"Ti 3d": 1.35, "Pd 4d": 0.2}}, "ground_state": {"method": "r²SCAN", "program": "our DFT code", "energy_above_hull_meV_per_atom": 6, "magnetic_order": "antiferromagnetic", "kind_of_order_is_decided_in_this_method": false}, "notes_on_the_results": {"notes": ["Within 1.5 eV of the Fermi level the density of states, per eV and atom and averaged over about 0.1 eV, is highest (1.43) at +1.40 eV. Within 1.5 eV of the Fermi level it is lowest (0.39) at the lower end of that range.", "The remaining notes are on the crystal's structure and ground state.", "The crystal lies 6 meV per atom above another structure of this formula, one built by analogy in space group P31m.", "The magnetic order is undecided, since the lowest states are too close to rank with confidence."]}, "run_times": {"this_property": ["Our DFT code, r²SCAN single point with density of states (8 atoms, 384 k-points, 2,415-point k-mesh for the density of states, spin-polarised): 41 s on 16 vCPUs (AMD EPYC)."]}}